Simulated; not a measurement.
{"formula": "SrTiN2", "space_group": "P4/nmm", "property": "point defect", "of": {"defect": "C on N's site", "site": ["N", "2a", 0.75, 0.25, 0]}, "method": {"name": "r²SCAN supercell at one k-point, searched from several starting structures in PBEsol, relaxed in VASP, given its energies by single points in our DFT code, corrected for its size, and set against HSE06's band edges", "program": "VASP 6.6.1 for the supercells' structures, with our DFT code for their energies, our DFT code for the band edges and the permittivity, and pydefect 0.10.1 for the correction", "known_error": "Twenty-four acceptors' levels were 0.26 eV from measured ones on average, and mostly too deep; formation energies were 0.5 eV off for Schottky and Frenkel pairs, nearly all in halides, and a like calculation of neutral oxygen vacancies was 0.8 eV off. All those tests but the oxygen vacancies' had VASP's energies for the supercells, and not our DFT code's. The cells weren't relaxed again in our DFT code, which would usually change the energies only slightly."}, "notes": ["The remaining notes are on the crystal's structure and ground state.", "The gap in r²SCAN is typically 20 to 30% too narrow, by our tests."], "caution": "Some of these results are doubtful; see the notes after them.", "values": {"host_band_gap_eV": 1.96, "stable_charges": null, "transition_levels": [{"charges": "+3/0", "above_valence_band_eV": null, "below_conduction_band_eV": null}, {"charges": "0/-1", "above_valence_band_eV": null, "below_conduction_band_eV": null}], "formation_energy_with_fermi_level_at_valence_band_top_eV": {"+3": null, "+2": null, "0": null, "-1": 2.54}, "formation_energy_with_fermi_level_in_mid_gap_eV": 1.56, "growth_for_these_energies": {"favours_the_defect": "most", "chemical_potentials_from_elements_at_0_K_eV": {"C": -0.29, "N": -2.37}, "in_equilibrium_with": ["elemental Sr", "solid Sr₂C₃ from our own calculations", "solid Ti₃C₂N from Alexandria"]}, "unpaired_electrons": {"+3": null, "0": 1, "-1": 0}}, "structure": {"origin_choice": 2, "cell": {"a": 3.879, "c": 7.706}, "sites": [["Sr", "2c", 0.25, 0.25, 0.3382], ["Ti", "2c", 0.25, 0.25, 0.9133], ["N", "2a", 0.75, 0.25, 0], ["N", "2c", 0.25, 0.25, 0.6765]], "relaxed_in": "r²SCAN", "starting_structure": "a calculated one from the Materials Project"}, "ground_state": {"method": "r²SCAN", "program": "our DFT code", "energy_above_hull_meV_per_atom": 0, "magnetic_order": "none"}, "notes_on_the_results": {"notes": ["Charges from +3 to −1 were calculated, in a supercell of 64 atoms whose images lie 10.9 Å apart. There, at one mean-value k-point, away from Γ, VASP relaxed 16 defect structures with PBEsol, and then, with r²SCAN, the best at each charge that the defect held. A relaxation stops, often at its first step in the second functional, once it is predicted to gain under 4 meV more in the first or 8 meV in the second, and that gain is counted. One that runs out of steps may have up to 50 meV left. The size correction (after Kumagai and Oba) uses a static permittivity of 19 to 28 by axis. Of two sites it is on the one that is lowest at a charge of −1, by 0.85 eV in PBEsol. Its other charges were started only there, and on another site its levels may differ.", "Aligned by the mean electrostatic potential, HSE06's valence-band top lies 0.46 eV below r²SCAN's, and its conduction-band bottom 0.32 eV above r²SCAN's, whose gap is 1.17 eV with the supercell's settings. Unless it is said below, a deep level stays put while those edges move, so its depth changes by that edge's shift.", "The formation energies and levels are from single points in our DFT code with r²SCAN, at the same k-point, on the structures that VASP relaxed: the perfect cell's and the defect's at charges of +3, +2, +1, 0 and −1. The elements' energies are our DFT code's too, as the chemical potentials are. The structures, the spins, the orbitals that decide which states count and the relaxation that follows a capture are VASP's. So are r²SCAN's own gap and band edges above.", "At a charge of −1, it has 4 Ti at 2.06 Å, where N had 4 Ti at 2.05 Å. At a charge of 0, with one unpaired electron, it has 4 Ti at 2.07 Å, where N had 4 Ti at 2.05 Å. At a charge of +3, it has 1 N at 1.34 Å and 2 Ti at 2.12 Å, where N had 4 Ti at 2.05 Å (of which 2 Ti are now 2.39 Å away), and lies 0.4 Å off the site, and one N atom has moved 1.0 Å towards the defect's site.", "At a charge of 0 the defect can capture an electron from the conduction-band bottom, which frees 1.20 eV. Its luminescence isn't settled, since its level (0/−1) turns on whether one of its orbitals moves with a band edge, which is in doubt, so these numbers are only for information. The atoms then move, by 1.0 amu^½ Å in mass-weighted distance, and give 0.25 eV to phonons, so the emission peaks at 0.95 eV. Of that relaxation, 0.15 eV is the correction for the cell's size, mostly for the ions' polarisation beyond it. The motion and its forces are only those within the cell. By the forces that set off that motion, the phonons' mean energy is 62 meV, and so the Huang–Rhys factor is 4.0. That makes the band 0.29 eV wide at half its height in the cold, and 0.32 eV at 300 K. The two states' parabolas cross 0.92 eV up, which is the classical barrier to capture without light. Any error in HSE06's gap passes into these energies.", "These numbers aren't settled, and are only for information. With the Fermi level at the valence-band top, the formation energy came out at 1.65 eV at a charge of +1 and 1.78 eV at 0.", "N₂ is taken as no richer than at 1000 K and 1 bar, and all else is at 0 K. With the Fermi level near enough to the valence-band top its energy is below zero, so it would form until it had pushed the Fermi level back.", "The energy at a charge of 0 and the levels beside it aren't settled, since they turn on whether one of its orbitals shifts with a band edge from r²SCAN to HSE06. Only the nearest neighbours are listed, so longer bonds may be left out.", "With two or more holes, this defect may have a lower structure than the search found, since the atoms around it can then bond or move in more ways than were tried. So the values that this is likeliest to change aren't given, and the others are for the structures that were found."]}, "run_times": {"this_property": ["Our DFT code, r²SCAN single point, 7 runs: from 4 s (8 atoms, 72 k-points) to 48 s (64 atoms, 1 k-point, spin-polarised, charged cell) on 4 vCPUs, summing to 3.4 min.", "Our DFT code, HSE06 single point with band energies (8 atoms, 128 k-points, bands at 4 k-points): 36 s on 16 vCPUs (Intel Xeon).", "Our DFT code, r²SCAN single point with band energies (8 atoms, 216 k-points, bands at 4 k-points): 6 s on 4 vCPUs (Intel Xeon 6975P-C).", "Our DFT code, r²SCAN DFPT Γ-point phonons, permittivity and Born charges with their ground state (8 atoms, 192 k-points, further k-points of its own for the field's response): 53 s on 4 vCPUs (Intel Xeon 6975P-C).", "pydefect, finite-size charge corrections, 20 runs: 2 to 3 s each on 4 vCPUs, summing to 41 s.", "Its runs, timed or not, include those on the perfect crystal, and any on an element, but not those behind its hull of competing phases."]}}